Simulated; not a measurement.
{"title": "On bare amorphous Al₂O₃, one Al atom takes 1 HCOO", "sort": "removal by an acid", "process": "A model of a step in thermal atomic layer etching. Materials and reagents are varied systematically, so this pair needn't be a known or workable etch.", "surface": "bare amorphous Al₂O₃. The reacting atom is one of the top Al atoms, chosen for its low coordination. It starts with 3 O as neighbours.", "notation": "Each energy is that of its equation's right side less the left, so it's negative where energy is released. What isn't in square brackets is a gas.", "series": [{"series": "On oxides, a metal atom takes 1 HCOO", "what_changes": "the surface", "here": "bare amorphous Al₂O₃"}, {"series": "On bare amorphous Al₂O₃, one Al atom takes 1 of an anionic ligand", "what_changes": "the ligand", "here": "HCOO"}, {"series": "On bare amorphous Al₂O₃, one Al atom takes one HCOO after another", "what_changes": "their number", "here": 1}], "method": {"slab": "The slab was cut from a glass that the learned potential PET-MAD-S 1.6 quenched from the melt, and that r²SCAN+rVV10 relaxed to zero stress. Its lower part is held, and carries three split water molecules. That potential placed the water, and annealed the slab, and r²SCAN+rVV10 then chose among several forms. For this record DFT relaxed all but the 52 held atoms of the slab's 99 (Al₃₆H₆O₅₇), in a periodic cell of 10.36 by 10.70 Å at 90° (1.11 nm²) that is 30 Å high.", "dft": "Plane-wave PAW DFT in our DFT code, with a cutoff of 570 eV (around which the plane waves fade out), the Γ point alone, Gaussian smearing of 0.02 eV and a dipole correction. Each gas is one molecule in a box, at the same cutoff. Structures were converged on r²SCAN+rVV10's own forces, to 0.03 eV/Å unless a doubt says otherwise, by our optimiser, in which a learned potential only chooses the next point. Each energy is then a single point with a search for lower electronic states, magnetic ones included. The values in HSE06-D3(BJ), rev-vdW-DF2, RPBE and ωB97M-V are such single points on r²SCAN+rVV10's structures, and not those methods' own minima or saddles. RPBE has no dispersion term, so can put a state that dispersion binds, as it does a large adsorbed molecule, far too high.", "search": "Each changed surface was searched with the potential PET-MAD-S 1.6, learned from r²SCAN without spin, with D3(BJ) added, in 432 relaxations from random starts, short hot dynamics, ligands placed anew, hops of anions and hops of protons. Only forms in which every ligand is whole and bonded to the reacting atom, and no other metal atom has moved by over 1.6 Å, were counted. Those counts include a deeper search, from new starts and with more moves of anions, for the surface with 1 HCOO on its Al atom and 1 H on its O atoms. Molecules' shapes and spins were searched with the learned potential OrbMol-v2. DFT relaxed the lowest one or few of each, and its own lowest is given. A lower form may exist."}, "known_errors": ["This sort missed our check against whether acetylacetone etches oxide powders continuously, a little or not at all, which tests only an order. Over 9 cases, the energy of an atom's whole removal from one flat face in r²SCAN+rVV10 put 7 of 20 like pairs (35%) in the measured order, where the mark was 75% and chance gives 50%. So these energies alone don't tell which oxides an acid etches. No other acid was tested. Split afterwards, 4 of 6 pairs of one valence were right, but only 3 of the other 14. The likely reason is that these energies lack the entropy of the gas that is used up, and so favour a metal that takes more ligands.", "A search with twice the effort and another seed led DFT to a form of one of the changed surfaces over 0.1 eV lower in 11 of 46 repeated cases (by up to 1.33 eV). Those repeats were made without any deeper search. On halides, slabs with 1.5 to 2.1 times the atoms changed 12 cases' energies by 0.076 eV on average (2.1% of their mean size), and by at most 0.22. VASP, on the same structures and where it found the same total moments, changed 26 cases' energies by 0.035 eV on average (1.3% of their mean size), and by at most 0.18. A finer k-mesh changed 24 cases' energies by 0.007 eV on average (0.2% of their mean size), and by at most 0.08.", "With two or more ligands on the atom, one search alone can miss a far lower form. ", "Molecules and crystals passed our check of the changes between like cases, against measured or tabulated enthalpies, which include the vibrations that these energies lack. r²SCAN+rVV10's mean errors, with their shares of the enthalpies' mean size, were 0.17 eV (5%) for 19 sublimations of halides, 0.10 eV (9%) for 13 gaseous dimers and adducts, 0.31 eV (33%) for 9 gas reactions that each exchange two to four F for Cl (half of it from InF₃ alone) and 0.33 eV (35%) for 4 reactions that form gaseous acetylacetonates. In the first two groups its values mostly lie above the enthalpies. On r²SCAN+rVV10's structures the four shares were 4, 8, 50 and 52% in HSE06-D3(BJ); 11, 10, 39 and 46% in rev-vdW-DF2; 43, 42, 41 and 53% in RPBE; 4, 5, 35 and 24% in ωB97M-V.", "Energies are electronic ones, extrapolated to no smearing, with no zero-point, thermal or entropy terms and no spin–orbit coupling. They hold for this slab and coverage, and the slab's size wasn't varied for this case.", "These are differences between minima. No barrier was calculated, nor any decomposition of the ligands, and each gas is the one written molecule, though some would condense or form larger ones."], "doubts": ["This is one patch of 1.1 nm² of one glass, whose sites differ from each other and from other patches'."], "values": [{"quantity": "energy to take up the last ligand from its acid", "definition": "[the starting surface] + HCOOH → [the surface with 1 HCOO on its Al atom and 1 H on its O atoms]", "eV": {"r²SCAN+rVV10": -2.83, "HSE06-D3(BJ)": -2.74, "rev-vdW-DF2": -2.51, "RPBE": -1.78, "ωB97M-V": -2.78}, "agreement": "The 4 methods with dispersion agree on the sign, and span 0.32 eV, or 11% of r²SCAN+rVV10's value. RPBE, without dispersion, has the same sign as r²SCAN+rVV10."}], "states": {"about": "All of these are r²SCAN+rVV10's, unless a key names another method. An atom's number is its place in the cell, and a bonded neighbour is any atom within about 1.3 times the sum of the covalent radii. A slab's gap and edges are those of the whole thin slab at its k-points, surface states and underside included, so they aren't the material's own. The dipole is the whole cell's, and is positive where its positive end is on top. Numbers differ from state to state. Positions are those of the reacting atom, its ligands and their bonded neighbours, or of the atoms around a vacancy, with the vacuum along +z.", "each": [{"state": "the starting surface", "formula": "Al₃₆H₆O₅₇", "bonded_neighbours_Å": {"Al88": "O71 1.67, O82 1.67, O61 1.76"}, "bonds_that_tie_it_to_the_surface_Å": {"Al88": [1.67, 1.67, 1.76]}, "bader_charges_e": {"Al88": 2.54}, "gap_eV": {"r²SCAN+rVV10": 4.33, "HSE06-D3(BJ)": 5.39}, "band_edges_from_the_vacuum_eV": {"r²SCAN+rVV10": {"highest_filled": -7.2, "lowest_empty": -2.87}, "HSE06-D3(BJ)": {"highest_filled": -8.03, "lowest_empty": -2.64}}, "dipole_e_Å": -0.65, "positions_Å": "O61 0.70 5.59 14.79; O71 -1.60 6.80 16.09; O82 1.18 8.15 15.52; Al88 -0.02 6.99 15.59"}, {"state": "the surface with 1 HCOO on its Al atom and 1 H on its O atoms", "formula": "Al₃₆CH₈O₅₉", "other_starts_relaxed_by_dft_lie_higher_by_eV": [0.0, 0.3, 0.39], "bonded_neighbours_Å": {"Al88": "O82 1.71, O61 1.75, O71 1.79, O102 1.81", "H104": "O71 0.96"}, "bonds_that_tie_it_to_the_surface_Å": {"Al88": [1.71, 1.75, 1.79]}, "ligands'_bonds_to_metal_atoms_Å": ["HCOO: O100–Al73 1.96, O102–Al88 1.81"], "rise_from_its_starting_place_Å": 0.13, "bader_charges_e": {"Al88": 2.58, "O100": -1.32, "O102": -1.38, "sum over the ligands": -0.89}, "gap_eV": {"r²SCAN+rVV10": 4.23, "HSE06-D3(BJ)": 5.26}, "band_edges_from_the_vacuum_eV": {"r²SCAN+rVV10": {"highest_filled": -5.95, "lowest_empty": -1.72}, "HSE06-D3(BJ)": {"highest_filled": -6.74, "lowest_empty": -1.48}}, "dipole_e_Å": 0.2, "positions_Å": "O61 0.67 5.55 14.86; O71 -1.64 6.78 16.12; Al73 2.52 8.47 14.78; O82 0.72 8.28 14.83; Al88 0.09 6.96 15.73; O100 2.65 8.41 16.74; C101 1.96 7.79 17.57; O102 0.93 7.07 17.32; H103 2.25 7.85 18.62; H104 -2.09 7.57 16.43"}, {"state": "HCOOH", "formula": "CH₂O₂", "bonded_neighbours_Å": {"H1": "O2 0.97"}, "bader_charges_e": {"H1": 0.59, "O4": -1.21}}]}, "run_times": ["r²SCAN+rVV10 relaxation in our DFT code, with the learned potential PET-MAD choosing the steps, 5 runs (99 to 104 atoms): 50 to 83 s each on 16 vCPUs (AMD EPYC).", "r²SCAN+rVV10 single point in our DFT code, with a search for lower electronic states, 5 runs (99 to 104 atoms): 39 to 62 s each on 16 vCPUs (AMD EPYC).", "search for low forms with the learned potential PET-MAD and D3(BJ), 4 runs (101 to 104 atoms): 723 to 3,011 s each on 16 vCPUs (AMD EPYC).", "search for low forms with the learned potential PET-MAD and D3(BJ), 2 runs (99 atoms): 2,168 to 2,262 s each on 32 vCPUs (AMD EPYC).", "rev-vdW-DF2 single point in our DFT code, with a search for lower electronic states, 2 runs (99 to 104 atoms): 41 to 49 s each on 16 vCPUs (AMD EPYC).", "RPBE single point in our DFT code, with a search for lower electronic states, 2 runs (99 to 104 atoms): 33 to 36 s each on 16 vCPUs (AMD EPYC, Intel Xeon).", "HSE06-D3(BJ) single point in our DFT code, with a search for lower electronic states, 2 runs (99 to 104 atoms): 11 to 18 s each on one H200.", "ωB97M-V single point in our DFT code, with a search for lower electronic states, 2 runs (99 to 104 atoms): 24 to 25 s each on one H200.", "search for a molecule's low forms with the learned potential OrbMol-v2 (5 atoms): 11 s on 8 vCPUs (AMD EPYC).", "r²SCAN+rVV10 relaxation of a molecule in our DFT code, with the learned potential OrbMol-v2 choosing the steps (5 atoms): 16 s on 16 vCPUs (AMD EPYC).", "r²SCAN+rVV10 single point of a molecule in our DFT code, with a search for lower electronic states (5 atoms): 40 s on 8 vCPUs (AMD EPYC).", "rev-vdW-DF2 single point of a molecule in our DFT code, with a search for lower electronic states (5 atoms): 21 s on 8 vCPUs (AMD EPYC).", "RPBE single point of a molecule in our DFT code, with a search for lower electronic states (5 atoms): 13 s on 8 vCPUs (AMD EPYC).", "HSE06-D3(BJ) single point of a molecule in our DFT code, with a search for lower electronic states (5 atoms): 28 s on 8 vCPUs (AMD EPYC).", "ωB97M-V single point of a molecule in our DFT code, with a search for lower electronic states (5 atoms): 72 s on 8 vCPUs (AMD EPYC)."]}